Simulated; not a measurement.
{"formula": "C10H10N12NiO2", "space_group": "P2_1/c", "property": "orbital make-up of the electronic states", "method": {"name": "r²SCAN+rVV10, with Löwdin's projections of the states", "program": "our DFT code", "known_error": "In our tests on 61 crystals, our DFT code and VASP agreed within 0.05 eV on a centre and 1 point on a share nine times in ten, but another choice of orbitals often changes a share by 10 to 60% of itself, and typically moves a centre by 0.1 eV, or by 0.3 for an early metal's d and 0.7 for a metal's p."}, "notes": ["Our DFT code projects the states on free atoms' orbitals, made orthogonal by Löwdin's method, and our own script averages over energy, so counts and shares are approximate.", "A shell's centre is the mean energy of the middle 80% of its filled states, over all its element's atoms, and its marks are the means around their 10% and 90% points. Its count includes its share of the bonds, so a formally empty shell has one too.", "What a shell has below the lowest energy that is counted, as in the 2s bands of N, O and F, is left out, so its count can be short.", "Energies are from the valence-band top, and states are counted down to −12 eV. A shell may have gaps between its marks, so its centre is a mean and needn't be a level. Weight in a distant band can pull a mark far out, and the centre too.", "The shares of the highest filled and the lowest empty state are means over any states that are degenerate with them. Those within 0.3 eV can differ, since a flatter band nearby can outweigh that state.", "The rest of the states lies in shells that aren't named, such as most elements' outer s, or in no orbital, as between the atoms. Most metals' empty p shells aren't projected on, so their neighbours' counts and shares take in part of that weight.", "The remaining notes are on the crystal's structure and ground state.", "Without a U, the gap in r²SCAN+rVV10 of a compound with moments on an open d shell can be several times too narrow.", "r²SCAN+rVV10 can choose the wrong magnetic order, or give one to a crystal that really has none."], "caution": "The crystal's structure or ground state is in some doubt; see the notes after the results.", "structure": {"cell": {"a": 6.112, "b": 11.122, "c": 10.392, "beta": 108.89}, "sites": [["Ni", "2a", 0, 0, 0], ["C", "4e", 0.0423, 0.2475, 0.5691], ["C", "4e", 0.1122, 0.1277, 0.5833], ["C", "4e", 0.1233, 0.7023, 0.3733], ["C", "4e", 0.2783, 0.2168, 0.9421], ["C", "4e", 0.3464, 0.1629, 0.4566], ["O", "4e", 0.2469, 0.5248, 0.6869], ["N", "4e", 0.1272, 0.1744, -0.0013], ["N", "4e", 0.1913, 0.5881, 0.3971], ["N", "4e", 0.2237, 0.7453, 0.7916], ["N", "4e", 0.2642, 0.0854, 0.5278], ["N", "4e", 0.337, 0.5701, 0.3272], ["N", "4e", 0.356, 0.6699, 0.2641], ["H", "4e", 0.0413, 0.0657, 0.6401], ["H", "4e", 0.2447, 0.6054, 0.7279], ["H", "4e", 0.3467, 0.1537, 0.8852], ["H", "4e", 0.4038, 0.5093, 0.6856], ["H", "4e", 0.4689, 0.1293, 0.4098]], "relaxed_in": "r²SCAN+rVV10", "starting_structure": "a measured one from the Crystallography Open Database"}, "values": {"filled_shells": {"Ni 3d": {"electrons_per_atom": 8.3, "centre_eV": -1.49, "lower_mark_eV": -4.5, "upper_mark_eV": -0.4}, "C 2p": {"electrons_per_atom": 2.4, "centre_eV": -5.55, "lower_mark_eV": -9.3, "upper_mark_eV": -1.5}, "O 2p": {"electrons_per_atom": 5.1, "centre_eV": -4.62, "lower_mark_eV": -8.3, "upper_mark_eV": -1.8}, "N 2p": {"electrons_per_atom": 3.3, "centre_eV": -4.38, "lower_mark_eV": -9.5, "upper_mark_eV": -1.5}, "H 1s": {"electrons_per_atom": 0.5, "centre_eV": -6.6, "lower_mark_eV": -8.9, "upper_mark_eV": -3.8}}, "shares_within_0.3_eV_of_the_valence_band_top_percent": {"N 2p": 40, "Ni 3d": 35, "C 2p": 8, "H 1s": 2, "O 2p": 2, "the rest": 12}, "shares_within_0.3_eV_of_the_conduction_band_bottom_percent": {"N 2p": 58, "C 2p": 37, "Ni 3d": 1, "the rest": 4}, "shares_of_the_highest_filled_state_percent": {"N 2p": 41, "Ni 3d": 33, "C 2p": 9, "H 1s": 2, "O 2p": 2, "the rest": 12}, "shares_of_the_lowest_empty_state_percent": {"N 2p": 59, "C 2p": 36, "H 1s": 1, "the rest": 4}, "other_spins_edge_below_the_valence_band_top_eV": 0.41, "other_spins_edge_above_the_conduction_band_bottom_eV": 0.03, "top_and_bottom_have_opposite_spins": false}, "ground_state": {"method": "r²SCAN+rVV10", "program": "our DFT code", "energy_above_hull_meV_per_atom": 238, "magnetic_order": "ferromagnetic", "kind_of_order_is_decided_in_this_method": false}, "notes_on_the_results": {"notes": ["The remaining notes are on the crystal's structure and ground state.", "Its volume ends 6% smaller than in the measured structure from which it began. The calculation leaves out thermal and zero-point expansion.", "The magnetic order is undecided, since the lowest states are too close to rank with confidence."]}, "run_times": {"this_property": ["Our DFT code, r²SCAN+rVV10 single point with density of states (70 atoms, 45 k-points, 300-point k-mesh for the density of states, spin-polarised): 8.7 min on 16 vCPUs (Intel Xeon)."]}}